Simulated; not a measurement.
{"series": "Responses to fields and strains: Hf0.5Zr0.5O2 with 1 Mg on cation sites and 1 anion vacancy, in a cell of 32 formula units, as a (001) film", "what_changes": "the strain", "about": "These values are gathered from the members' own records, and the series may have further members that aren't given here. A pair of members is compared in the methods that have both. The methods disagree on it if two put it in opposite orders, each by more than any stated margin, and it's otherwise too close to tell if one is within that margin. Signs are counted likewise. A percentage is null where the mean size is within the margin. Agreement between methods doesn't show that they're right.", "quantities": [{"quantity": "the polar phase's static permittivity normal to the film", "methods_and_checks": ["DFT, for one domain at 0 K, from structures that the learned potential PET-MAD proposed. Each functional has its own relaxations. Against measurements, the static permittivity of stress-free cells in r²SCAN+rVV10 had errors of −31 to +145% (8 values) in HfO2 and its alloys and −11 to +27% (6 values) in ZrO2 and its alloys."], "members": [{"member": "-3%", "r²SCAN+rVV10": 24.7, "r²SCAN": 24.8, "PBEsol": 25.3, "LDA": 25.1}, {"member": "-2%", "r²SCAN+rVV10": 24.2, "r²SCAN": 24.6, "PBEsol": 24.9, "LDA": 24.2}, {"member": "-1%", "r²SCAN+rVV10": 24.2, "r²SCAN": 24.7, "PBEsol": 25.0, "LDA": 23.9}, {"member": "0%", "r²SCAN+rVV10": 24.5, "r²SCAN": 25.3, "PBEsol": 25.4, "LDA": 24.0}, {"member": "1%", "r²SCAN+rVV10": 25.2, "r²SCAN": 26.1, "PBEsol": 26.1, "LDA": 24.4}, {"member": "2%", "r²SCAN+rVV10": 26.3, "r²SCAN": 27.5, "PBEsol": 27.2, "LDA": 25.1}, {"member": "3%", "r²SCAN+rVV10": 28.0, "PBEsol": 29.1, "LDA": 26.3}], "agreement": {"margin": 0.3, "all methods": {"on_each_member's_sign": {"agree": 7, "disagree": 0}, "on_each_pair's_order": {"agree": 12, "disagree": 2, "too_close_to_tell": 7}}, "PBEsol against r²SCAN+rVV10": {"on_each_member's_sign": {"agree": 7, "disagree": 0}, "on_each_pair's_order": {"agree": 16, "disagree": 0, "too_close_to_tell": 5}, "mean_difference": 0.843, "mean_absolute_difference_as_percent_of_the_mean_size": 3.3, "mean_absolute_difference_in_changes_between_members_as_percent_of_their_mean_size": 12.3}, "LDA against r²SCAN+rVV10": {"on_each_member's_sign": {"agree": 7, "disagree": 0}, "on_each_pair's_order": {"agree": 14, "disagree": 1, "too_close_to_tell": 6}, "mean_difference": -0.586, "mean_absolute_difference_as_percent_of_the_mean_size": 2.8, "mean_absolute_difference_in_changes_between_members_as_percent_of_their_mean_size": 56.4}, "r²SCAN against r²SCAN+rVV10": {"on_each_member's_sign": {"agree": 6, "disagree": 0}, "on_each_pair's_order": {"agree": 9, "disagree": 0, "too_close_to_tell": 6}, "mean_difference": 0.65, "mean_absolute_difference_as_percent_of_the_mean_size": 2.6, "mean_absolute_difference_in_changes_between_members_as_percent_of_their_mean_size": 53.3}}}, {"quantity": "the polar phase's e33, in C/m²", "methods_and_checks": ["DFT, for one domain at 0 K, from structures that the learned potential PET-MAD proposed. Each functional has its own relaxations. Signs are for an axis along the polarisation, as counted from the fluorite structure. This quantity wasn't checked against measurements in HfO2 or ZrO2."], "members": [{"member": "-3%", "r²SCAN+rVV10": -0.23, "r²SCAN": -0.04, "PBEsol": -0.19, "LDA": -0.4}, {"member": "-2%", "r²SCAN+rVV10": -0.65, "r²SCAN": -0.47, "PBEsol": -0.6, "LDA": -0.81}, {"member": "-1%", "r²SCAN+rVV10": -1.0, "r²SCAN": -0.85, "PBEsol": -0.94, "LDA": -1.15}, {"member": "0%", "r²SCAN+rVV10": -1.34, "r²SCAN": -1.21, "PBEsol": -1.27, "LDA": -1.44}, {"member": "1%", "r²SCAN+rVV10": -1.66, "r²SCAN": -1.56, "PBEsol": -1.59, "LDA": -1.73}, {"member": "2%", "r²SCAN+rVV10": -1.98, "r²SCAN": -1.94, "PBEsol": -1.91, "LDA": -2.01}, {"member": "3%", "r²SCAN+rVV10": -2.36, "PBEsol": -2.32, "LDA": -2.29}], "agreement": {"margin": 0.015, "all methods": {"on_each_member's_sign": {"agree": 7, "disagree": 0}, "on_each_pair's_order": {"agree": 21, "disagree": 0}}, "PBEsol against r²SCAN+rVV10": {"on_each_member's_sign": {"agree": 7, "disagree": 0}, "on_each_pair's_order": {"agree": 21, "disagree": 0}, "mean_difference": 0.0571, "mean_absolute_difference_as_percent_of_the_mean_size": 4.3, "mean_absolute_difference_in_changes_between_members_as_percent_of_their_mean_size": 1.8}, "LDA against r²SCAN+rVV10": {"on_each_member's_sign": {"agree": 7, "disagree": 0}, "on_each_pair's_order": {"agree": 21, "disagree": 0}, "mean_difference": -0.0871, "mean_absolute_difference_as_percent_of_the_mean_size": 8.1, "mean_absolute_difference_in_changes_between_members_as_percent_of_their_mean_size": 10.9}, "r²SCAN against r²SCAN+rVV10": {"on_each_member's_sign": {"agree": 6, "disagree": 0}, "on_each_pair's_order": {"agree": 15, "disagree": 0}, "mean_difference": 0.132, "mean_absolute_difference_as_percent_of_the_mean_size": 11.5, "mean_absolute_difference_in_changes_between_members_as_percent_of_their_mean_size": 8.3}}}, {"quantity": "the polar phase's d33 with its plane clamped, in pm/V", "methods_and_checks": ["DFT, for one domain at 0 K, from structures that the learned potential PET-MAD proposed. Each functional has its own relaxations. Signs are for an axis along the polarisation, as counted from the fluorite structure. This quantity wasn't checked against measurements in HfO2 or ZrO2."], "members": [{"member": "-3%", "r²SCAN+rVV10": -0.54, "r²SCAN": -0.1, "PBEsol": -0.46, "LDA": -0.88}, {"member": "-2%", "r²SCAN+rVV10": -1.55, "r²SCAN": -1.13, "PBEsol": -1.47, "LDA": -1.9}, {"member": "-1%", "r²SCAN+rVV10": -2.47, "r²SCAN": -2.09, "PBEsol": -2.42, "LDA": -2.81}, {"member": "0%", "r²SCAN+rVV10": -3.43, "r²SCAN": -3.11, "PBEsol": -3.4, "LDA": -3.72}, {"member": "1%", "r²SCAN+rVV10": -4.47, "r²SCAN": -4.2, "PBEsol": -4.47, "LDA": -4.71}, {"member": "2%", "r²SCAN+rVV10": -5.59, "r²SCAN": -5.52, "PBEsol": -5.66, "LDA": -5.75}, {"member": "3%", "r²SCAN+rVV10": -7.22, "PBEsol": -7.47, "LDA": -6.94}], "agreement": {"margin": 0.05, "all methods": {"on_each_member's_sign": {"agree": 7, "disagree": 0}, "on_each_pair's_order": {"agree": 21, "disagree": 0}}, "PBEsol against r²SCAN+rVV10": {"on_each_member's_sign": {"agree": 7, "disagree": 0}, "on_each_pair's_order": {"agree": 21, "disagree": 0}, "mean_difference": -0.0114, "mean_absolute_difference_as_percent_of_the_mean_size": 2.2, "mean_absolute_difference_in_changes_between_members_as_percent_of_their_mean_size": 4.4}, "LDA against r²SCAN+rVV10": {"on_each_member's_sign": {"agree": 7, "disagree": 0}, "on_each_pair's_order": {"agree": 21, "disagree": 0}, "mean_difference": -0.206, "mean_absolute_difference_as_percent_of_the_mean_size": 7.9, "mean_absolute_difference_in_changes_between_members_as_percent_of_their_mean_size": 7.8}, "r²SCAN against r²SCAN+rVV10": {"on_each_member's_sign": {"agree": 6, "disagree": 0}, "on_each_pair's_order": {"agree": 15, "disagree": 0}, "mean_difference": 0.317, "mean_absolute_difference_as_percent_of_the_mean_size": 10.5, "mean_absolute_difference_in_changes_between_members_as_percent_of_their_mean_size": 6.7}}}, {"quantity": "the tetragonal phase's static permittivity normal to the film, with its fourfold axis along the film's normal", "methods_and_checks": ["DFT, for one domain at 0 K, from structures that the learned potential PET-MAD proposed. Each functional has its own relaxations. Against measurements, the static permittivity of stress-free cells in r²SCAN+rVV10 had errors of −31 to +145% (8 values) in HfO2 and its alloys and −11 to +27% (6 values) in ZrO2 and its alloys."], "members": [{"member": "-3%", "r²SCAN+rVV10": 18.0, "r²SCAN": 18.0, "PBEsol": 19.3, "LDA": 19.5}, {"member": "-2%", "note": "In r²SCAN the tetragonal cell has distorted with the cell's own period, and only 55% of the Hf and Zr that could have eight bonds keep them. That can halve its permittivity. The other methods are in a less distorted form.", "r²SCAN+rVV10": 18.5, "r²SCAN": 19.7, "PBEsol": 19.7, "LDA": 19.8}], "agreement": {"margin": 0.2, "all methods": {"on_each_member's_sign": {"agree": 2, "disagree": 0}, "on_each_pair's_order": {"agree": 1, "disagree": 0}}, "r²SCAN against r²SCAN+rVV10": {"on_each_member's_sign": {"agree": 2, "disagree": 0}, "on_each_pair's_order": {"agree": 1, "disagree": 0}, "mean_difference": 0.6, "mean_absolute_difference_as_percent_of_the_mean_size": 3.3, "mean_absolute_difference_in_changes_between_members_as_percent_of_their_mean_size": 240.0}, "PBEsol against r²SCAN+rVV10": {"on_each_member's_sign": {"agree": 2, "disagree": 0}, "on_each_pair's_order": {"agree": 1, "disagree": 0}, "mean_difference": 1.25, "mean_absolute_difference_as_percent_of_the_mean_size": 6.8, "mean_absolute_difference_in_changes_between_members_as_percent_of_their_mean_size": 20.0}, "LDA against r²SCAN+rVV10": {"on_each_member's_sign": {"agree": 2, "disagree": 0}, "on_each_pair's_order": {"agree": 1, "disagree": 0}, "mean_difference": 1.4, "mean_absolute_difference_as_percent_of_the_mean_size": 7.7, "mean_absolute_difference_in_changes_between_members_as_percent_of_their_mean_size": 40.0}}}, {"quantity": "the monoclinic phase's static permittivity normal to the film, with its long axis (when stress-free) along the film's normal and its twofold axis in the film's plane", "methods_and_checks": ["DFT, for one domain at 0 K, from structures that the learned potential PET-MAD proposed. Each functional has its own relaxations. Against measurements, the static permittivity of stress-free cells in r²SCAN+rVV10 had errors of −31 to +145% (8 values) in HfO2 and its alloys and −11 to +27% (6 values) in ZrO2 and its alloys."], "members": [{"member": "-3%", "r²SCAN+rVV10": 15.0, "r²SCAN": 15.2, "PBEsol": 15.5, "LDA": 14.8}, {"member": "-2%", "r²SCAN+rVV10": 15.0, "r²SCAN": 15.3, "PBEsol": 15.6, "LDA": 14.8}, {"member": "-1%", "r²SCAN+rVV10": 15.2, "r²SCAN": 15.5, "PBEsol": 15.8, "LDA": 15.0}, {"member": "0%", "r²SCAN+rVV10": 15.4, "r²SCAN": 15.8, "PBEsol": 16.1, "LDA": 15.2}, {"member": "1%", "r²SCAN+rVV10": 15.7, "r²SCAN": 16.3, "PBEsol": 16.5, "LDA": 15.5}], "agreement": {"margin": 0.2, "all methods": {"on_each_member's_sign": {"agree": 5, "disagree": 0}, "on_each_pair's_order": {"agree": 6, "disagree": 0, "too_close_to_tell": 4}}, "r²SCAN against r²SCAN+rVV10": {"on_each_member's_sign": {"agree": 5, "disagree": 0}, "on_each_pair's_order": {"agree": 6, "disagree": 0, "too_close_to_tell": 4}, "mean_difference": 0.36, "mean_absolute_difference_as_percent_of_the_mean_size": 2.4, "mean_absolute_difference_in_changes_between_members_as_percent_of_their_mean_size": 50.0}, "PBEsol against r²SCAN+rVV10": {"on_each_member's_sign": {"agree": 5, "disagree": 0}, "on_each_pair's_order": {"agree": 6, "disagree": 0, "too_close_to_tell": 4}, "mean_difference": 0.64, "mean_absolute_difference_as_percent_of_the_mean_size": 4.2, "mean_absolute_difference_in_changes_between_members_as_percent_of_their_mean_size": 38.9}, "LDA against r²SCAN+rVV10": {"on_each_member's_sign": {"agree": 5, "disagree": 0}, "on_each_pair's_order": {"agree": 6, "disagree": 0, "too_close_to_tell": 4}, "mean_difference": -0.2, "mean_absolute_difference_as_percent_of_the_mean_size": 1.3, "mean_absolute_difference_in_changes_between_members_as_percent_of_their_mean_size": 0.0}}}, {"quantity": "the tetragonal phase's static permittivity normal to the film, with its fourfold axis in the film's plane", "methods_and_checks": ["DFT, for one domain at 0 K, from structures that the learned potential PET-MAD proposed. Each functional has its own relaxations. Against measurements, the static permittivity of stress-free cells in r²SCAN+rVV10 had errors of −31 to +145% (8 values) in HfO2 and its alloys and −11 to +27% (6 values) in ZrO2 and its alloys."], "members": [{"member": "-1%", "r²SCAN+rVV10": 69.9, "r²SCAN": 93.3, "PBEsol": 73.8, "LDA": 56.9}, {"member": "0%", "note": "Its own record lists a doubt. In r²SCAN+rVV10 the tetragonal cell would deform if it were wholly free, so its permittivity is only that of a held cell. The other methods weren't tested for that. The tetragonal phase's ions don't respond linearly to fields of ±1 MV/cm in r²SCAN+rVV10, so its linear values may hold only for much smaller ones.", "r²SCAN+rVV10": 96.3, "r²SCAN": 140.5, "PBEsol": 99.3, "LDA": 66.9}, {"member": "1%", "note": "In every method the tetragonal cell has distorted with the cell's own period, and only 48 to 55% of the Hf and Zr that could have eight bonds keep them. That can halve its permittivity.", "r²SCAN+rVV10": 52.1, "r²SCAN": 51.7, "PBEsol": 51.6, "LDA": 47.7}], "agreement": {"margin": 0.7, "all methods": {"on_each_member's_sign": {"agree": 3, "disagree": 0}, "on_each_pair's_order": {"agree": 3, "disagree": 0}}, "r²SCAN against r²SCAN+rVV10": {"on_each_member's_sign": {"agree": 3, "disagree": 0}, "on_each_pair's_order": {"agree": 3, "disagree": 0}, "mean_difference": 22.4, "mean_absolute_difference_as_percent_of_the_mean_size": 31.1, "mean_absolute_difference_in_changes_between_members_as_percent_of_their_mean_size": 100.9}, "PBEsol against r²SCAN+rVV10": {"on_each_member's_sign": {"agree": 3, "disagree": 0}, "on_each_pair's_order": {"agree": 3, "disagree": 0}, "mean_difference": 2.13, "mean_absolute_difference_as_percent_of_the_mean_size": 3.4, "mean_absolute_difference_in_changes_between_members_as_percent_of_their_mean_size": 10.0}, "LDA against r²SCAN+rVV10": {"on_each_member's_sign": {"agree": 3, "disagree": 0}, "on_each_pair's_order": {"agree": 3, "disagree": 0}, "mean_difference": -15.6, "mean_absolute_difference_as_percent_of_the_mean_size": 21.4, "mean_absolute_difference_in_changes_between_members_as_percent_of_their_mean_size": 56.6}}}, {"quantity": "the monoclinic phase's static permittivity normal to the film, with its long axis (when stress-free) in the film's plane and its twofold axis in the film's plane", "methods_and_checks": ["DFT, for one domain at 0 K, from structures that the learned potential PET-MAD proposed. Each functional has its own relaxations. Against measurements, the static permittivity of stress-free cells in r²SCAN+rVV10 had errors of −31 to +145% (8 values) in HfO2 and its alloys and −11 to +27% (6 values) in ZrO2 and its alloys."], "members": [{"member": "2%", "r²SCAN+rVV10": 20.4, "r²SCAN": 20.8, "PBEsol": 21.5, "LDA": 20.4}, {"member": "3%", "r²SCAN+rVV10": 20.4, "r²SCAN": 20.8, "PBEsol": 21.5, "LDA": 20.4}], "agreement": {"margin": 0.2, "all methods": {"on_each_member's_sign": {"agree": 2, "disagree": 0}, "on_each_pair's_order": {"agree": 0, "disagree": 0, "too_close_to_tell": 1}}, "r²SCAN against r²SCAN+rVV10": {"on_each_member's_sign": {"agree": 2, "disagree": 0}, "on_each_pair's_order": {"agree": 0, "disagree": 0, "too_close_to_tell": 1}, "mean_difference": 0.4, "mean_absolute_difference_as_percent_of_the_mean_size": 2.0, "mean_absolute_difference_in_changes_between_members_as_percent_of_their_mean_size": null}, "PBEsol against r²SCAN+rVV10": {"on_each_member's_sign": {"agree": 2, "disagree": 0}, "on_each_pair's_order": {"agree": 0, "disagree": 0, "too_close_to_tell": 1}, "mean_difference": 1.1, "mean_absolute_difference_as_percent_of_the_mean_size": 5.4, "mean_absolute_difference_in_changes_between_members_as_percent_of_their_mean_size": null}, "LDA against r²SCAN+rVV10": {"on_each_member's_sign": {"agree": 2, "disagree": 0}, "on_each_pair's_order": {"agree": 0, "disagree": 0, "too_close_to_tell": 1}, "mean_difference": 0.0, "mean_absolute_difference_as_percent_of_the_mean_size": 0.0, "mean_absolute_difference_in_changes_between_members_as_percent_of_their_mean_size": null}}}]}